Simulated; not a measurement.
{"material": "amorphous Ta₀.₈Ti₀.₂O₂.₀₆N₀.₂₃ on 4H-SiC", "family": "amorphous insulators on GaN and silicon carbide", "design": {"channel": "4H-SiC", "host": "Ta", "guest": "Ti", "share": 0.2, "nitrogen": 0.1}, "what": "one periodic stack of amorphous Ta₀.₈Ti₀.₂O₂.₀₆N₀.₂₃ and 4H-SiC(0001), with two interfaces", "formula": "Ta24Ti6C120H24N8O72Si120", "method": "Quenched from the melt with the learned potential PET-MAD, and partly relaxed in r²SCAN with the channel's inner planes held. The barriers use this stack's line-up, HSE06 edges for the channel, and dielectric-dependent PBE0 edges for the vibrating glass. The channel is two mirrored halves, whose backs are capped with hydrogen and face each other across a gap.", "check_against_measurements": {"summary": "Barriers for holes were compared with 18 photoemission values from three groups, mostly of simple oxides on GaN. A change of insulator within one group's values was 0.63 eV off, against 1.03 eV for predicting no change, but among the metal oxides alone it was hardly better than predicting no change. Barriers for electrons failed the same check (1.6 eV off, no better than no change), and oxynitrides, the interface's own dipole and the other properties are unchecked.", "properties": {"barrier for holes": {"bar": "missed, with an error in a change of 0.63 eV, where 0.5 was allowed and predicting no change gives 1.03", "least_change_taken_as_resolved": "0.65 eV"}}, "failed": {"barrier for electrons": "an error in a change of 1.63 eV, against a bar of 0.50 and 1.60 for predicting no change"}}, "known_limit": "Against 12 measured cases on GaN and SiC, ten of this method's conduction edges were within about 0.8 eV, as often high as low. MgO's was about 3 eV too low, and that of an oxide of Al and Ti 1.5 eV too high. So a change in the barrier for electrons between insulators was no better than predicting none.", "caveats": ["By our own rule, a cell is partly crystallised if its cations' strongest Bragg peak is over half a perfect crystal's. Glassy ones have 0.15 to 0.4 of it, and some lie between.", "The hybrid's gaps of these glasses can miss those of real films by about 2 eV either way. Silica's is 9.9 eV against a measured 8.9 (Afanas'ev and Stesmans, 2000), and MgO's barriers on GaN are 2.3 eV for holes and 0.1 for electrons, against a measured 1.2 and 2.8 (Supardan and colleagues, 2019)."], "quench_ps": 13.8, "partly_crystallised": false, "strongest_bragg_peak_of_the_cations": 0.288, "barriers_ev": {"electrons": -0.102, "holes": 1.706}, "r2scan_gap_at_one_k_point_ev": 1.511, "largest_force_left_ev_angstrom": 0.136, "structure_from_learned_potential": {"lattice_angstrom": [[9.228, 5.328, 0.0], [-9.228, 5.328, 0.0], [0.0, 0.0, 45.115]], "sites_fractional": [["Si", 0.999, 0.51, 0.6069], ["Si", 0.1723, 0.8401, 0.6107], ["Si", 1.0, 0.0108, 0.6072], ["Si", 0.171, 0.341, 0.6059], ["Si", 0.3325, 0.6678, 0.6068], ["Si", 0.3387, 0.1757, 0.6081], ["Si", 0.5004, 0.505, 0.6063], ["Si", 0.6672, 0.837, 0.6081], ["Si", 0.5096, 0.0127, 0.6095], ["Si", 0.6697, 0.3412, 0.6071], ["Si", 0.8282, 0.6721, 0.6063], ["Si", 0.8348, 0.1765, 0.6061], ["C", 0.1682, 0.6739, 0.594], ["C", 0.3376, 0.0064, 0.5957], ["C", 0.1705, 0.1725, 0.5934], ["C", 0.3354, 0.5044, 0.5921], ["C", 0.5007, 0.8398, 0.5953], ["C", 0.5033, 0.3394, 0.5932], ["C", 0.6642, 0.6722, 0.5923], ["C", 0.8315, 0.0056, 0.5933], ["C", 0.6693, 0.1753, 0.5928], ["C", 0.8325, 0.5064, 0.5925], ["C", 0.0028, 0.8404, 0.5958], ["C", 0.0033, 0.342, 0.5934], ["Si", 0.1668, 0.6683, 0.552], ["Si", 0.334, 0.0008, 0.5527], ["Si", 0.1676, 0.1675, 0.5516], ["Si", 0.3337, 0.5006, 0.551], ["Si", 0.5002, 0.8348, 0.5524], ["Si", 0.5007, 0.3342, 0.5515], ["Si", 0.666, 0.6675, 0.5512], ["Si", 0.8326, 0.0005, 0.5516], ["Si", 0.6667, 0.1679, 0.5514], ["Si", 0.8328, 0.5006, 0.5513], ["Si", 0.0011, 0.8346, 0.5526], ["Si", 0.0006, 0.335, 0.5515], ["C", 0.1667, 0.5, 0.5378], ["C", 0.3333, 0.8333, 0.5378], ["C", 0.1667, 1.0, 0.5378], ["C", 0.3333, 0.3333, 0.5378], ["C", 0.5, 0.6667, 0.5378], ["C", 0.5, 0.1667, 0.5378], ["C", 0.6667, 0.5, 0.5378], ["C", 0.8333, 0.8333, 0.5378], ["C", 0.6667, 1.0, 0.5378], ["C", 0.8333, 0.3333, 0.5378], ["C", 0.0, 0.6667, 0.5378], ["C", 0.0, 0.1667, 0.5378], ["Si", 0.1667, 0.5, 0.4958], ["Si", 0.3333, 0.8333, 0.4958], ["Si", 0.1667, 1.0, 0.4958], ["Si", 0.3333, 0.3333, 0.4958], ["Si", 0.5, 0.6667, 0.4958], ["Si", 0.5, 0.1667, 0.4958], ["Si", 0.6667, 0.5, 0.4958], ["Si", 0.8333, 0.8333, 0.4958], ["Si", 0.6667, 1.0, 0.4958], ["Si", 0.8333, 0.3333, 0.4958], ["Si", 0.0, 0.6667, 0.4958], ["Si", 0.0, 0.1667, 0.4958], ["C", 0.1667, 0.6667, 0.4818], ["C", 0.3333, 0.0, 0.4818], ["C", 0.1667, 0.1667, 0.4818], ["C", 0.3333, 0.5, 0.4818], ["C", 0.5, 0.8333, 0.4818], ["C", 0.5, 0.3333, 0.4818], ["C", 0.6667, 0.6667, 0.4818], ["C", 0.8333, 0.0, 0.4818], ["C", 0.6667, 0.1667, 0.4818], ["C", 0.8333, 0.5, 0.4818], ["C", 0.0, 0.8333, 0.4818], ["C", 0.0, 0.3333, 0.4818], ["Si", 0.1667, 0.6667, 0.44], ["Si", 0.3333, 0.0, 0.44], ["Si", 0.1667, 0.1667, 0.44], ["Si", 0.3333, 0.5, 0.44], ["Si", 0.5, 0.8333, 0.44], ["Si", 0.5, 0.3333, 0.44], ["Si", 0.6667, 0.6667, 0.44], ["Si", 0.8333, 0.0, 0.44], ["Si", 0.6667, 0.1667, 0.44], ["Si", 0.8333, 0.5, 0.44], ["Si", 0.0, 0.8333, 0.44], ["Si", 0.0, 0.3333, 0.44], ["C", 1.0, 0.5, 0.4262], ["C", 0.1667, 0.8333, 0.4262], ["C", 0.0, 0.0, 0.4262], ["C", 0.1667, 0.3333, 0.4262], ["C", 0.3333, 0.6667, 0.4262], ["C", 0.3333, 0.1667, 0.4262], ["C", 0.5, 0.5, 0.4262], ["C", 0.6667, 0.8333, 0.4262], ["C", 0.5, 1.0, 0.4262], ["C", 0.6667, 0.3333, 0.4262], ["C", 0.8333, 0.6667, 0.4262], ["C", 0.8333, 0.1667, 0.4262], ["Si", 1.0, 0.5, 0.3842], ["Si", 0.1667, 0.8333, 0.3842], ["Si", 0.0, 0.0, 0.3842], ["Si", 0.1667, 0.3333, 0.3842], ["Si", 0.3333, 0.6667, 0.3842], ["Si", 0.3333, 0.1667, 0.3842], ["Si", 0.5, 0.5, 0.3842], ["Si", 0.6667, 0.8333, 0.3842], ["Si", 0.5, 1.0, 0.3842], ["Si", 0.6667, 0.3333, 0.3842], ["Si", 0.8333, 0.6667, 0.3842], ["Si", 0.8333, 0.1667, 0.3842], ["C", 0.1667, 0.6667, 0.3702], ["C", 0.3333, 0.0, 0.3702], ["C", 0.1667, 0.1667, 0.3702], ["C", 0.3333, 0.5, 0.3702], ["C", 0.5, 0.8333, 0.3702], ["C", 0.5, 0.3333, 0.3702], ["C", 0.6667, 0.6667, 0.3702], ["C", 0.8333, 0.0, 0.3702], ["C", 0.6667, 0.1667, 0.3702], ["C", 0.8333, 0.5, 0.3702], ["C", 0.0, 0.8333, 0.3702], ["C", 0.0, 0.3333, 0.3702], ["H", 0.1667, 0.6667, 0.3465], ["H", 0.3333, 0.0, 0.3465], ["H", 0.1667, 0.1667, 0.3465], ["H", 0.3333, 0.5, 0.3465], ["H", 0.5, 0.8333, 0.3465], ["H", 0.5, 0.3333, 0.3465], ["H", 0.6667, 0.6667, 0.3465], ["H", 0.8333, 0.0, 0.3465], ["H", 0.6667, 0.1667, 0.3465], ["H", 0.8333, 0.5, 0.3465], ["H", 0.0, 0.8333, 0.3465], ["H", 0.0, 0.3333, 0.3465], ["Si", 0.9986, 0.499, 0.0012], ["Si", 0.1635, 0.8324, 0.9999], ["Si", 0.9959, 0.9952, 0.0005], ["Si", 0.1692, 0.3329, 0.9981], ["Si", 0.3273, 0.6635, 0.0018], ["Si", 0.3332, 0.1671, 0.9982], ["Si", 0.5009, 0.4975, 0.9993], ["Si", 0.6566, 0.8248, 0.0001], ["Si", 0.4971, 0.9963, 0.0005], ["Si", 0.6666, 0.3361, 0.9989], ["Si", 0.8336, 0.6654, 0.0009], ["Si", 0.8263, 0.1625, 0.9957], ["C", 0.1637, 0.6662, 0.0151], ["C", 0.3316, 0.0001, 0.0135], ["C", 0.1649, 0.1649, 0.0128], ["C", 0.3335, 0.4986, 0.0137], ["C", 0.4954, 0.8307, 0.0149], ["C", 0.4987, 0.3313, 0.0137], ["C", 0.6659, 0.6638, 0.014], ["C", 0.8273, 0.9965, 0.0122], ["C", 0.6644, 0.1668, 0.0126], ["C", 0.8319, 0.4986, 0.0144], ["C", 0.9981, 0.8312, 0.0148], ["C", 0.9982, 0.3288, 0.0118], ["Si", 0.1662, 0.667, 0.0563], ["Si", 0.3332, 0.0005, 0.0554], ["Si", 0.1667, 0.1667, 0.0552], ["Si", 0.3333, 0.4994, 0.0556], ["Si", 0.4994, 0.8331, 0.0562], ["Si", 0.4997, 0.3326, 0.0554], ["Si", 0.6665, 0.6661, 0.0558], ["Si", 0.832, 0.9998, 0.0549], ["Si", 0.6666, 0.1671, 0.0549], ["Si", 0.8328, 0.4996, 0.056], ["Si", 0.9998, 0.8328, 0.0561], ["Si", 0.9995, 0.3316, 0.0547], ["C", 0.1667, 0.5, 0.0696], ["C", 0.3333, 0.8333, 0.0696], ["C", 0.1667, 1.0, 0.0696], ["C", 0.3333, 0.3333, 0.0696], ["C", 0.5, 0.6667, 0.0696], ["C", 0.5, 0.1667, 0.0696], ["C", 0.6667, 0.5, 0.0696], ["C", 0.8333, 0.8333, 0.0696], ["C", 0.6667, 1.0, 0.0696], ["C", 0.8333, 0.3333, 0.0696], ["C", 0.0, 0.6667, 0.0696], ["C", 0.0, 0.1667, 0.0696], ["Si", 0.1667, 0.5, 0.1116], ["Si", 0.3333, 0.8333, 0.1116], ["Si", 0.1667, 1.0, 0.1116], ["Si", 0.3333, 0.3333, 0.1116], ["Si", 0.5, 0.6667, 0.1116], ["Si", 0.5, 0.1667, 0.1116], ["Si", 0.6667, 0.5, 0.1116], ["Si", 0.8333, 0.8333, 0.1116], ["Si", 0.6667, 1.0, 0.1116], ["Si", 0.8333, 0.3333, 0.1116], ["Si", 0.0, 0.6667, 0.1116], ["Si", 0.0, 0.1667, 0.1116], ["C", 0.1667, 0.6667, 0.1256], ["C", 0.3333, 0.0, 0.1256], ["C", 0.1667, 0.1667, 0.1256], ["C", 0.3333, 0.5, 0.1256], ["C", 0.5, 0.8333, 0.1256], ["C", 0.5, 0.3333, 0.1256], ["C", 0.6667, 0.6667, 0.1256], ["C", 0.8333, 0.0, 0.1256], ["C", 0.6667, 0.1667, 0.1256], ["C", 0.8333, 0.5, 0.1256], ["C", 0.0, 0.8333, 0.1256], ["C", 0.0, 0.3333, 0.1256], ["Si", 0.1667, 0.6667, 0.1674], ["Si", 0.3333, 0.0, 0.1674], ["Si", 0.1667, 0.1667, 0.1674], ["Si", 0.3333, 0.5, 0.1674], ["Si", 0.5, 0.8333, 0.1674], ["Si", 0.5, 0.3333, 0.1674], ["Si", 0.6667, 0.6667, 0.1674], ["Si", 0.8333, 0.0, 0.1674], ["Si", 0.6667, 0.1667, 0.1674], ["Si", 0.8333, 0.5, 0.1674], ["Si", 0.0, 0.8333, 0.1674], ["Si", 0.0, 0.3333, 0.1674], ["C", 1.0, 0.5, 0.1813], ["C", 0.1667, 0.8333, 0.1813], ["C", 0.0, 0.0, 0.1813], ["C", 0.1667, 0.3333, 0.1813], ["C", 0.3333, 0.6667, 0.1813], ["C", 0.3333, 0.1667, 0.1813], ["C", 0.5, 0.5, 0.1813], ["C", 0.6667, 0.8333, 0.1813], ["C", 0.5, 1.0, 0.1813], ["C", 0.6667, 0.3333, 0.1813], ["C", 0.8333, 0.6667, 0.1813], ["C", 0.8333, 0.1667, 0.1813], ["Si", 1.0, 0.5, 0.2232], ["Si", 0.1667, 0.8333, 0.2232], ["Si", 0.0, 0.0, 0.2232], ["Si", 0.1667, 0.3333, 0.2232], ["Si", 0.3333, 0.6667, 0.2232], ["Si", 0.3333, 0.1667, 0.2232], ["Si", 0.5, 0.5, 0.2232], ["Si", 0.6667, 0.8333, 0.2232], ["Si", 0.5, 1.0, 0.2232], ["Si", 0.6667, 0.3333, 0.2232], ["Si", 0.8333, 0.6667, 0.2232], ["Si", 0.8333, 0.1667, 0.2232], ["C", 0.1667, 0.6667, 0.2372], ["C", 0.3333, 0.0, 0.2372], ["C", 0.1667, 0.1667, 0.2372], ["C", 0.3333, 0.5, 0.2372], ["C", 0.5, 0.8333, 0.2372], ["C", 0.5, 0.3333, 0.2372], ["C", 0.6667, 0.6667, 0.2372], ["C", 0.8333, 0.0, 0.2372], ["C", 0.6667, 0.1667, 0.2372], ["C", 0.8333, 0.5, 0.2372], ["C", 0.0, 0.8333, 0.2372], ["C", 0.0, 0.3333, 0.2372], ["H", 0.1667, 0.6667, 0.2609], ["H", 0.3333, 0.0, 0.2609], ["H", 0.1667, 0.1667, 0.2609], ["H", 0.3333, 0.5, 0.2609], ["H", 0.5, 0.8333, 0.2609], ["H", 0.5, 0.3333, 0.2609], ["H", 0.6667, 0.6667, 0.2609], ["H", 0.8333, 0.0, 0.2609], ["H", 0.6667, 0.1667, 0.2609], ["H", 0.8333, 0.5, 0.2609], ["H", 0.0, 0.8333, 0.2609], ["H", 0.0, 0.3333, 0.2609], ["O", 0.1209, 0.4321, 0.6904], ["O", 0.0033, 0.2722, 0.7991], ["O", 0.8404, 0.1982, 0.6423], ["Ta", 0.6875, 0.1696, 0.6761], ["O", 0.9477, 0.9696, 0.9079], ["Ta", 0.1763, 0.8058, 0.6904], ["O", 0.014, 0.6038, 0.8628], ["O", 0.2453, 0.563, 0.7409], ["N", 0.7989, 0.15, 0.9585], ["O", 0.0781, 0.4857, 0.9088], ["O", 0.5734, 0.0226, 0.7032], ["O", 0.0641, 0.0773, 0.7483], ["Ti", 0.9309, 0.4162, 0.8788], ["O", 0.1227, 0.1535, 0.8487], ["O", 0.3612, 0.2005, 0.6442], ["O", 0.3356, 0.7847, 0.8114], ["Ti", 0.7182, 0.1362, 0.8483], ["Ti", 0.2967, 0.5114, 0.6721], ["O", 0.5207, 0.3921, 0.9131], ["O", 0.3833, 0.2029, 0.7409], ["O", 0.3105, 0.6593, 0.9653], ["O", 0.5525, 0.6821, 0.7479], ["N", 0.1596, 0.8361, 0.9617], ["O", 0.1296, 0.8922, 0.7717], ["O", 0.7953, 0.8578, 0.7025], ["O", 0.951, 0.2555, 0.7392], ["O", 0.7936, 0.4402, 0.9046], ["O", 0.7114, 0.1158, 0.8029], ["Ta", 0.4712, 0.7397, 0.9336], ["O", 0.3275, 0.7906, 0.9197], ["O", 0.4897, 0.4962, 0.6427], ["N", 0.9207, 0.4615, 0.7654], ["O", 0.9686, 0.7226, 0.6841], ["O", 0.0113, 0.6923, 0.9171], ["Ta", 0.0138, 0.467, 0.724], ["O", 0.9786, 0.5271, 0.6424], ["O", 0.2404, 0.2263, 0.7971], ["O", 0.1984, 0.3388, 0.962], ["O", 0.6105, 0.7882, 0.9652], ["O", 0.6618, 0.5277, 0.6868], ["Ta", 0.6989, 0.7946, 0.7738], ["O", 0.191, 0.8445, 0.6471], ["O", 0.7962, 0.6575, 0.6416], ["O", 0.3348, 0.4982, 0.822], ["N", 0.6366, 0.8971, 0.9107], ["O", 0.0608, 0.6759, 0.8069], ["Ti", 0.0099, 0.1919, 0.666], ["O", 0.413, 0.0606, 0.7804], ["Ta", 0.409, 0.7177, 0.7281], ["O", 0.2252, 0.2191, 0.903], ["Ta", 0.6853, 0.0943, 0.9246], ["O", 0.588, 0.6981, 0.8613], ["O", 0.6808, 0.3645, 0.9628], ["O", 0.6664, 0.197, 0.7512], ["O", 0.4833, 0.9784, 0.9639], ["O", 0.7944, 0.1985, 0.8909], ["O", 0.173, 0.3437, 0.6426], ["Ta", 0.1697, 0.7439, 0.8427], ["O", 0.1766, 0.9613, 0.9124], ["N", 0.5854, 0.8117, 0.8047], ["N", 0.8452, 0.3895, 0.6964], ["O", 0.311, 0.7025, 0.8617], ["Ta", 0.134, 0.6373, 0.9354], ["O", 0.5442, 0.2294, 0.6952], ["O", 0.9876, 0.9711, 0.9648], ["O", 0.7689, 0.702, 0.9139], ["O", 0.7868, 0.9748, 0.7575], ["Ta", 0.4807, 0.3468, 0.673], ["O", 0.9951, 0.0453, 0.6422], ["Ta", 0.8444, 0.536, 0.6705], ["O", 0.3179, 0.6359, 0.6421], ["O", 0.3989, 0.5564, 0.9182], ["Ta", 0.9738, 0.8343, 0.9357], ["Ta", 0.102, 0.0174, 0.8771], ["O", 0.5073, 0.4875, 0.9634], ["Ta", 0.7002, 0.4961, 0.9307], ["N", 0.0687, 0.6741, 0.7285], ["Ta", 0.3366, 0.3454, 0.9326], ["Ta", 0.1493, 0.3148, 0.8264], ["Ta", 0.8522, 0.2639, 0.7732], ["Ta", 0.9964, 0.6899, 0.7687], ["O", 0.2849, 0.9716, 0.7108], ["O", 0.5185, 0.0258, 0.8403], ["O", 0.6756, 0.3479, 0.6447], ["Ti", 0.6796, 0.7251, 0.6766], ["O", 0.4526, 0.8886, 0.751], ["O", 0.9256, 0.8652, 0.86], ["O", 0.5495, 0.0476, 0.645], ["O", 0.3013, 0.7297, 0.6935], ["O", 0.4888, 0.6615, 0.6923], ["O", 0.0688, 0.1272, 0.6955], ["Ta", 0.4419, 0.6867, 0.8357], ["Ta", 0.3382, 0.009, 0.9396], ["O", 0.6713, 0.8273, 0.6442], ["O", 0.1941, 0.9234, 0.8545], ["Ta", 0.2271, 0.1017, 0.7677], ["O", 0.8263, 0.7129, 0.7734], ["N", 0.3405, 0.1716, 0.9592], ["Ti", 0.9164, 0.0516, 0.7216], ["O", 0.809, 0.3266, 0.8441], ["O", 0.8383, 0.6675, 0.9639], ["O", 0.8381, 0.1262, 0.6912], ["O", 0.3471, 0.3756, 0.6913], ["Ta", 0.7573, 0.8502, 0.8819], ["O", 0.0729, 0.3782, 0.855], ["Ta", 0.5018, 0.9675, 0.7999], ["O", 0.5094, 0.1021, 0.9155], ["O", 0.775, 0.9978, 0.856], ["O", 0.008, 0.515, 0.9655], ["Ta", 0.4837, 0.0923, 0.7338]]}, "structure_after_r2scan": {"lattice_angstrom": [[9.228, 5.328, 0.0], [-9.228, 5.328, 0.0], [0.0, 0.0, 45.115]], "sites_fractional": [["Si", 0.999, 0.5064, 0.607], ["Si", 0.1719, 0.8363, 0.6109], ["Si", 0.0002, 0.0084, 0.6074], ["Si", 0.1707, 0.3372, 0.6056], ["Si", 0.3321, 0.664, 0.6068], ["Si", 0.3381, 0.1719, 0.6078], ["Si", 0.4997, 0.5014, 0.6065], ["Si", 0.6669, 0.8339, 0.6078], ["Si", 0.5085, 0.0079, 0.6089], ["Si", 0.6692, 0.3376, 0.6068], ["Si", 0.8286, 0.6701, 0.6071], ["Si", 0.8347, 0.1732, 0.6063], ["C", 0.1679, 0.6707, 0.5941], ["C", 0.3369, 0.0029, 0.5957], ["C", 0.1703, 0.1695, 0.5932], ["C", 0.3354, 0.5015, 0.5921], ["C", 0.5001, 0.8361, 0.5951], ["C", 0.5028, 0.3364, 0.5932], ["C", 0.6646, 0.669, 0.5926], ["C", 0.8314, 0.003, 0.5934], ["C", 0.669, 0.1721, 0.5929], ["C", 0.8327, 0.5045, 0.5929], ["C", 0.0027, 0.8379, 0.5963], ["C", 0.0028, 0.339, 0.5935], ["Si", 0.1668, 0.6677, 0.552], ["Si", 0.3338, 1.0, 0.5526], ["Si", 0.1676, 0.1669, 0.5516], ["Si", 0.3338, 0.5001, 0.551], ["Si", 0.5, 0.8339, 0.5523], ["Si", 0.5006, 0.3338, 0.5515], ["Si", 0.666, 0.6668, 0.5513], ["Si", 0.8325, 0.0001, 0.5517], ["Si", 0.6668, 0.1675, 0.5514], ["Si", 0.8328, 0.5005, 0.5514], ["Si", 0.001, 0.8341, 0.5527], ["Si", 0.0005, 0.3345, 0.5515], ["C", 0.1667, 0.5, 0.5378], ["C", 0.3333, 0.8333, 0.5378], ["C", 0.1667, 1.0, 0.5378], ["C", 0.3333, 0.3333, 0.5378], ["C", 0.5, 0.6667, 0.5378], ["C", 0.5, 0.1667, 0.5378], ["C", 0.6667, 0.5, 0.5378], ["C", 0.8333, 0.8333, 0.5378], ["C", 0.6667, 1.0, 0.5378], ["C", 0.8333, 0.3333, 0.5378], ["C", 0.0, 0.6667, 0.5378], ["C", 0.0, 0.1667, 0.5378], ["Si", 0.1667, 0.5, 0.4958], ["Si", 0.3333, 0.8333, 0.4958], ["Si", 0.1667, 1.0, 0.4958], ["Si", 0.3333, 0.3333, 0.4958], ["Si", 0.5, 0.6667, 0.4958], ["Si", 0.5, 0.1667, 0.4958], ["Si", 0.6667, 0.5, 0.4958], ["Si", 0.8333, 0.8333, 0.4958], ["Si", 0.6667, 1.0, 0.4958], ["Si", 0.8333, 0.3333, 0.4958], ["Si", 0.0, 0.6667, 0.4958], ["Si", 0.0, 0.1667, 0.4958], ["C", 0.1667, 0.6667, 0.4818], ["C", 0.3333, 0.0, 0.4818], ["C", 0.1667, 0.1667, 0.4818], ["C", 0.3333, 0.5, 0.4818], ["C", 0.5, 0.8333, 0.4818], ["C", 0.5, 0.3333, 0.4818], ["C", 0.6667, 0.6667, 0.4818], ["C", 0.8333, 0.0, 0.4818], ["C", 0.6667, 0.1667, 0.4818], ["C", 0.8333, 0.5, 0.4818], ["C", 0.0, 0.8333, 0.4818], ["C", 0.0, 0.3333, 0.4818], ["Si", 0.1667, 0.6667, 0.44], ["Si", 0.3333, 0.0, 0.44], ["Si", 0.1667, 0.1667, 0.44], ["Si", 0.3333, 0.5, 0.44], ["Si", 0.5, 0.8333, 0.44], ["Si", 0.5, 0.3333, 0.44], ["Si", 0.6667, 0.6667, 0.44], ["Si", 0.8333, 0.0, 0.44], ["Si", 0.6667, 0.1667, 0.44], ["Si", 0.8333, 0.5, 0.44], ["Si", 0.0, 0.8333, 0.44], ["Si", 0.0, 0.3333, 0.44], ["C", 1.0, 0.5, 0.4262], ["C", 0.1667, 0.8333, 0.4262], ["C", 0.0, 0.0, 0.4262], ["C", 0.1667, 0.3333, 0.4262], ["C", 0.3333, 0.6667, 0.4262], ["C", 0.3333, 0.1667, 0.4262], ["C", 0.5, 0.5, 0.4262], ["C", 0.6667, 0.8333, 0.4262], ["C", 0.5, 1.0, 0.4262], ["C", 0.6667, 0.3333, 0.4262], ["C", 0.8333, 0.6667, 0.4262], ["C", 0.8333, 0.1667, 0.4262], ["Si", 1.0, 0.5, 0.3842], ["Si", 0.1667, 0.8333, 0.3842], ["Si", 0.0, 0.0, 0.3842], ["Si", 0.1667, 0.3333, 0.3842], ["Si", 0.3333, 0.6667, 0.3842], ["Si", 0.3333, 0.1667, 0.3842], ["Si", 0.5, 0.5, 0.3842], ["Si", 0.6667, 0.8333, 0.3842], ["Si", 0.5, 1.0, 0.3842], ["Si", 0.6667, 0.3333, 0.3842], ["Si", 0.8333, 0.6667, 0.3842], ["Si", 0.8333, 0.1667, 0.3842], ["C", 0.1667, 0.6667, 0.3702], ["C", 0.3333, 0.0, 0.3702], ["C", 0.1667, 0.1667, 0.3702], ["C", 0.3333, 0.5, 0.3702], ["C", 0.5, 0.8333, 0.3702], ["C", 0.5, 0.3333, 0.3702], ["C", 0.6667, 0.6667, 0.3702], ["C", 0.8333, 0.0, 0.3702], ["C", 0.6667, 0.1667, 0.3702], ["C", 0.8333, 0.5, 0.3702], ["C", 0.0, 0.8333, 0.3702], ["C", 0.0, 0.3333, 0.3702], ["H", 0.1667, 0.6667, 0.3465], ["H", 0.3333, 0.0, 0.3465], ["H", 0.1667, 0.1667, 0.3465], ["H", 0.3333, 0.5, 0.3465], ["H", 0.5, 0.8333, 0.3465], ["H", 0.5, 0.3333, 0.3465], ["H", 0.6667, 0.6667, 0.3465], ["H", 0.8333, 0.0, 0.3465], ["H", 0.6667, 0.1667, 0.3465], ["H", 0.8333, 0.5, 0.3465], ["H", 0.0, 0.8333, 0.3465], ["H", 0.0, 0.3333, 0.3465], ["Si", 0.9995, 0.4972, 0.0016], ["Si", 0.164, 0.8297, 0.0001], ["Si", 0.996, 0.9927, 0.0007], ["Si", 0.1697, 0.3308, 0.9985], ["Si", 0.3281, 0.6614, 0.0021], ["Si", 0.3336, 0.1651, 0.9987], ["Si", 0.5019, 0.4957, 0.9995], ["Si", 0.6568, 0.8227, 0.0003], ["Si", 0.4981, 0.9947, 0.0007], ["Si", 0.667, 0.3336, 0.9995], ["Si", 0.8335, 0.6633, 0.0014], ["Si", 0.827, 0.1604, 0.9964], ["C", 0.1644, 0.6643, 0.0152], ["C", 0.3323, 0.9979, 0.0134], ["C", 0.1648, 0.1625, 0.0128], ["C", 0.3343, 0.497, 0.0137], ["C", 0.4959, 0.8293, 0.0149], ["C", 0.499, 0.3295, 0.0138], ["C", 0.6663, 0.6623, 0.0141], ["C", 0.828, 0.9944, 0.0123], ["C", 0.6647, 0.1648, 0.0128], ["C", 0.8326, 0.4969, 0.0146], ["C", 0.9987, 0.8293, 0.0149], ["C", 0.9989, 0.3274, 0.0119], ["Si", 0.1663, 0.6667, 0.0563], ["Si", 0.3332, 0.0001, 0.0555], ["Si", 0.1666, 0.1661, 0.0552], ["Si", 0.3336, 0.4992, 0.0556], ["Si", 0.4993, 0.8328, 0.0563], ["Si", 0.4996, 0.3323, 0.0555], ["Si", 0.6665, 0.6658, 0.0559], ["Si", 0.832, 0.9992, 0.055], ["Si", 0.6664, 0.1666, 0.0551], ["Si", 0.8329, 0.4994, 0.0561], ["Si", 0.9998, 0.8324, 0.0562], ["Si", 0.9996, 0.3314, 0.0548], ["C", 0.1667, 0.5, 0.0696], ["C", 0.3333, 0.8333, 0.0696], ["C", 0.1667, 1.0, 0.0696], ["C", 0.3333, 0.3333, 0.0696], ["C", 0.5, 0.6667, 0.0696], ["C", 0.5, 0.1667, 0.0696], ["C", 0.6667, 0.5, 0.0696], ["C", 0.8333, 0.8333, 0.0696], ["C", 0.6667, 1.0, 0.0696], ["C", 0.8333, 0.3333, 0.0696], ["C", 0.0, 0.6667, 0.0696], ["C", 0.0, 0.1667, 0.0696], ["Si", 0.1667, 0.5, 0.1116], ["Si", 0.3333, 0.8333, 0.1116], ["Si", 0.1667, 1.0, 0.1116], ["Si", 0.3333, 0.3333, 0.1116], ["Si", 0.5, 0.6667, 0.1116], ["Si", 0.5, 0.1667, 0.1116], ["Si", 0.6667, 0.5, 0.1116], ["Si", 0.8333, 0.8333, 0.1116], ["Si", 0.6667, 1.0, 0.1116], ["Si", 0.8333, 0.3333, 0.1116], ["Si", 0.0, 0.6667, 0.1116], ["Si", 0.0, 0.1667, 0.1116], ["C", 0.1667, 0.6667, 0.1256], ["C", 0.3333, 0.0, 0.1256], ["C", 0.1667, 0.1667, 0.1256], ["C", 0.3333, 0.5, 0.1256], ["C", 0.5, 0.8333, 0.1256], ["C", 0.5, 0.3333, 0.1256], ["C", 0.6667, 0.6667, 0.1256], ["C", 0.8333, 0.0, 0.1256], ["C", 0.6667, 0.1667, 0.1256], ["C", 0.8333, 0.5, 0.1256], ["C", 0.0, 0.8333, 0.1256], ["C", 0.0, 0.3333, 0.1256], ["Si", 0.1667, 0.6667, 0.1674], ["Si", 0.3333, 0.0, 0.1674], ["Si", 0.1667, 0.1667, 0.1674], ["Si", 0.3333, 0.5, 0.1674], ["Si", 0.5, 0.8333, 0.1674], ["Si", 0.5, 0.3333, 0.1674], ["Si", 0.6667, 0.6667, 0.1674], ["Si", 0.8333, 0.0, 0.1674], ["Si", 0.6667, 0.1667, 0.1674], ["Si", 0.8333, 0.5, 0.1674], ["Si", 0.0, 0.8333, 0.1674], ["Si", 0.0, 0.3333, 0.1674], ["C", 1.0, 0.5, 0.1813], ["C", 0.1667, 0.8333, 0.1813], ["C", 0.0, 0.0, 0.1813], ["C", 0.1667, 0.3333, 0.1813], ["C", 0.3333, 0.6667, 0.1813], ["C", 0.3333, 0.1667, 0.1813], ["C", 0.5, 0.5, 0.1813], ["C", 0.6667, 0.8333, 0.1813], ["C", 0.5, 1.0, 0.1813], ["C", 0.6667, 0.3333, 0.1813], ["C", 0.8333, 0.6667, 0.1813], ["C", 0.8333, 0.1667, 0.1813], ["Si", 1.0, 0.5, 0.2232], ["Si", 0.1667, 0.8333, 0.2232], ["Si", 0.0, 0.0, 0.2232], ["Si", 0.1667, 0.3333, 0.2232], ["Si", 0.3333, 0.6667, 0.2232], ["Si", 0.3333, 0.1667, 0.2232], ["Si", 0.5, 0.5, 0.2232], ["Si", 0.6667, 0.8333, 0.2232], ["Si", 0.5, 1.0, 0.2232], ["Si", 0.6667, 0.3333, 0.2232], ["Si", 0.8333, 0.6667, 0.2232], ["Si", 0.8333, 0.1667, 0.2232], ["C", 0.1667, 0.6667, 0.2372], ["C", 0.3333, 0.0, 0.2372], ["C", 0.1667, 0.1667, 0.2372], ["C", 0.3333, 0.5, 0.2372], ["C", 0.5, 0.8333, 0.2372], ["C", 0.5, 0.3333, 0.2372], ["C", 0.6667, 0.6667, 0.2372], ["C", 0.8333, 0.0, 0.2372], ["C", 0.6667, 0.1667, 0.2372], ["C", 0.8333, 0.5, 0.2372], ["C", 0.0, 0.8333, 0.2372], ["C", 0.0, 0.3333, 0.2372], ["H", 0.1667, 0.6667, 0.2609], ["H", 0.3333, 0.0, 0.2609], ["H", 0.1667, 0.1667, 0.2609], ["H", 0.3333, 0.5, 0.2609], ["H", 0.5, 0.8333, 0.2609], ["H", 0.5, 0.3333, 0.2609], ["H", 0.6667, 0.6667, 0.2609], ["H", 0.8333, 0.0, 0.2609], ["H", 0.6667, 0.1667, 0.2609], ["H", 0.8333, 0.5, 0.2609], ["H", 0.0, 0.8333, 0.2609], ["H", 0.0, 0.3333, 0.2609], ["O", 0.1153, 0.4071, 0.6896], ["O", 0.0023, 0.2565, 0.7995], ["O", 0.8398, 0.1924, 0.6427], ["Ta", 0.6817, 0.1512, 0.6758], ["O", 0.9481, 0.9589, 0.9076], ["Ta", 0.1738, 0.785, 0.69], ["O", 0.0139, 0.587, 0.8634], ["O", 0.2491, 0.5404, 0.741], ["N", 0.7988, 0.1433, 0.9589], ["O", 0.0754, 0.4736, 0.9097], ["O", 0.5653, 0.0009, 0.7022], ["O", 0.0571, 0.0426, 0.7466], ["Ti", 0.925, 0.3988, 0.8809], ["O", 0.1304, 0.1388, 0.8486], ["O", 0.3598, 0.1923, 0.644], ["O", 0.3398, 0.7654, 0.8117], ["Ti", 0.7179, 0.1218, 0.8486], ["Ti", 0.2973, 0.502, 0.6712], ["O", 0.5207, 0.3838, 0.9136], ["O", 0.3828, 0.1824, 0.7409], ["O", 0.3112, 0.6553, 0.9655], ["O", 0.5531, 0.6593, 0.747], ["N", 0.1616, 0.8308, 0.9617], ["O", 0.1262, 0.8694, 0.7744], ["O", 0.7963, 0.8398, 0.7008], ["O", 0.9558, 0.2384, 0.739], ["O", 0.7943, 0.432, 0.9054], ["O", 0.7116, 0.0982, 0.8025], ["Ta", 0.4699, 0.7291, 0.9337], ["O", 0.3281, 0.7818, 0.9196], ["O", 0.4896, 0.4915, 0.6433], ["N", 0.9173, 0.4388, 0.7657], ["O", 0.9662, 0.7009, 0.6862], ["O", 0.0099, 0.6846, 0.9175], ["Ta", 0.0183, 0.4485, 0.7243], ["O", 0.9795, 0.5176, 0.6428], ["O", 0.2293, 0.1977, 0.7959], ["O", 0.1989, 0.3342, 0.9624], ["O", 0.6095, 0.7836, 0.9654], ["O", 0.6599, 0.5134, 0.6868], ["Ta", 0.7004, 0.7749, 0.7727], ["O", 0.1893, 0.8348, 0.6475], ["O", 0.799, 0.657, 0.6428], ["O", 0.3364, 0.4769, 0.8227], ["N", 0.6377, 0.8895, 0.911], ["O", 0.0629, 0.6463, 0.8069], ["Ti", 0.0104, 0.1893, 0.6662], ["O", 0.411, 0.0355, 0.7794], ["Ta", 0.4109, 0.6965, 0.7278], ["O", 0.2249, 0.2102, 0.9041], ["Ta", 0.6797, 0.0839, 0.9261], ["O", 0.5879, 0.6873, 0.8622], ["O", 0.6802, 0.3578, 0.9632], ["O", 0.6654, 0.1761, 0.7506], ["O", 0.4867, 0.9782, 0.9638], ["O", 0.7915, 0.1863, 0.8923], ["O", 0.1757, 0.3378, 0.6422], ["Ta", 0.1688, 0.7221, 0.8428], ["O", 0.1777, 0.9534, 0.9123], ["N", 0.5867, 0.792, 0.8039], ["N", 0.8481, 0.3804, 0.6973], ["O", 0.3093, 0.6803, 0.8617], ["Ta", 0.1344, 0.6307, 0.9354], ["O", 0.5435, 0.2143, 0.6947], ["O", 0.988, 0.9648, 0.9648], ["O", 0.7661, 0.6939, 0.9145], ["O", 0.7829, 0.9548, 0.756], ["Ta", 0.4797, 0.3344, 0.6731], ["O", 0.9959, 0.0426, 0.6424], ["Ta", 0.84, 0.518, 0.6706], ["O", 0.318, 0.63, 0.6421], ["O", 0.3947, 0.5462, 0.9184], ["Ta", 0.9741, 0.828, 0.9362], ["Ta", 0.0999, 0.9977, 0.8762], ["O", 0.5108, 0.4859, 0.9635], ["Ta", 0.6982, 0.4885, 0.9315], ["N", 0.0722, 0.6527, 0.7304], ["Ta", 0.334, 0.3366, 0.933], ["Ta", 0.1484, 0.2981, 0.827], ["Ta", 0.8537, 0.2425, 0.7726], ["Ta", 0.9952, 0.6673, 0.7695], ["O", 0.2786, 0.9453, 0.7122], ["O", 0.5198, 0.0059, 0.8397], ["O", 0.6737, 0.3418, 0.6445], ["Ti", 0.6792, 0.7105, 0.6742], ["O", 0.4551, 0.8676, 0.7506], ["O", 0.9229, 0.849, 0.8602], ["O", 0.5467, 0.0367, 0.6447], ["O", 0.2909, 0.6999, 0.6936], ["O", 0.4888, 0.648, 0.6913], ["O", 0.0685, 0.1197, 0.6953], ["Ta", 0.4418, 0.6675, 0.8355], ["Ta", 0.3387, 0.0063, 0.9396], ["O", 0.6698, 0.822, 0.6441], ["O", 0.1913, 0.9012, 0.8546], ["Ta", 0.2217, 0.0761, 0.7669], ["O", 0.8251, 0.6905, 0.7736], ["N", 0.3405, 0.167, 0.9595], ["Ti", 0.9129, 0.0289, 0.7199], ["O", 0.8068, 0.3121, 0.8453], ["O", 0.8382, 0.6628, 0.9643], ["O", 0.8317, 0.1088, 0.6913], ["O", 0.3474, 0.3641, 0.6914], ["Ta", 0.7557, 0.839, 0.8828], ["O", 0.0691, 0.3547, 0.8558], ["Ta", 0.5048, 0.9465, 0.7992], ["O", 0.5052, 0.0944, 0.9146], ["O", 0.7819, 0.9911, 0.8569], ["O", 0.0091, 0.5116, 0.9657], ["Ta", 0.4825, 0.0727, 0.734]]}, "definitions": "The barrier for holes is the channel's valence edge less the insulator's, and that for electrons is the insulator's conduction edge less the channel's. By our own rule, the glass's valence edge passes over one filled level for every 20 anions, which in oxides usually puts it 0.2 to 0.7 eV under the highest, and with nitrogen can put it further. Its conduction edge passes over up to as many empty levels that are spread over fewer than ten atoms.", "run_times": ["r²SCAN and HSE06 on the channel's crystal (8 atoms): 8 s on 16 vCPUs (Intel Xeon).", "melt, quench and vibrations of the glass with PET-MAD, 6 runs (99 atoms): 1,449 to 2,530 s each on 4 vCPUs (AMD EPYC, Intel Xeon).", "r²SCAN relaxation of the glass in the DFT code, 6 runs (99 atoms): 272 to 1,160 s each on 16 vCPUs (AMD EPYC, Intel Xeon).", "levels of the glass in the DFT code, once with HSE06 and twice with dielectric-dependent PBE0, 6 runs (99 atoms): 320 to 517 s each on 16 vCPUs (AMD EPYC, Intel Xeon).", "melt and quench of the insulator on the channel with PET-MAD, 10 runs (278 atoms): 776 to 1,939 s each on 16 vCPUs (AMD EPYC, Intel Xeon).", "r²SCAN relaxation of the stack in the DFT code, 10 runs (374 atoms): 213 to 686 s each on 16 vCPUs (AMD EPYC, Intel Xeon)."]}